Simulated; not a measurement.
{"formula": "FeTe2", "space_group": "Pnnm", "property": "vacancy", "of": {"defect": "Te vacancy", "charge": 0}, "method": {"name": "r²SCAN supercell, relaxed in a fixed cell", "program": "dft", "known_error": "In 25 pure metals the vacancy's energy was 0.3 eV from the measured one on average and up to 1.1 eV off, and five vacancies other than O's in compounds with a gap were 0.2 to 1.1 eV too low; no alloy or metallic compound was checked, and of magnetic compounds only two oxides, whose O vacancies were 0.3 and 0.9 eV too high."}, "notes": ["It is in a supercell of 72 atoms that repeats every 12.2 Å.", "Only the neutral defect was calculated, though in a crystal with a gap a charged one may cost less.", "The values leave out spin–orbit coupling."], "caution": "Some of these results are doubtful; see the notes after them.", "structure": {"cell": {"a": 5.246, "b": 6.246, "c": 3.88}, "sites": [["Fe", "2a", 0, 0, 0], ["Te", "4g", 0.2241, 0.363, 0]], "relaxed_in": "r²SCAN", "starting_structure": "a calculated one from the Materials Project"}, "values": {"formation_energy_with_its_atom_put_in_its_element_eV": 2.56, "the_same_with_no_atom_moved_eV": 2.92, "element_as": "trigonal Te (space group P3_121)", "change_of_net_moment_muB": 2.0}, "ground_state": {"method": "r²SCAN", "program": "dft", "energy_above_hull_meV_per_atom": 25, "magnetic_order": "none"}, "notes_on_the_results": {"notes": ["Relaxing moves the nearest atoms: 3 Fe by 0.11 Å outwards on average; 1 Te by 0.25 Å inwards.", "Some of its spins oppose each other, with up to 2.3 μB on one atom. The crystal's gap in r²SCAN is 0.43 eV, and the vacancy leaves 2.0 empty states in it, about 0.2 eV above the valence band. Its filled levels lie in the valence band or near it, so any electrons that it frees lie that low, which doesn't rule out a deep donor.", "A learned potential (PET-OMat) gave DFT its first guess, and found no other low minimum by pushing the atoms around this vacancy.", "The crystal lies above a mixture that has elemental Te, so Te's chemical potential in it may be above the element's, which would raise the energy by as much.", "The remaining notes are on the crystal's structure and ground state.", "In r²SCAN, a gap as narrow as this crystal's is often half the real one, or less."]}, "run_times": {"this_property": ["The learned potential PET-OMat, relaxations of a supercell with a vacancy (71 atoms, 1 defect position): 43 s on 16 vCPUs (AMD EPYC).", "r²SCAN relaxation in a fixed cell, 4 runs (9 k-points): from 80 s (72 atoms, 4 steps) to 5.4 min (71 atoms, spin-polarised, 7 steps) on 16 vCPUs (Intel Xeon), summing to 14 min.", "r²SCAN single point, 4 runs (71 atoms, spin-polarised): from 3.1 min (9 k-points) to 11 min (3×3×3 k-mesh) on 16 vCPUs (Intel Xeon), summing to 22 min.", "r²SCAN single point, 2 runs (6 atoms): 9 s (108 k-points) and 15 s (324 k-points) on 4 vCPUs (Intel Xeon).", "Together these used 9.9 vCPU-hours.", "Its runs, timed or not, include those on the perfect crystal, but not any shared ones behind its element's energy."]}}